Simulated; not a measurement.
{"formula": "LiTlTcF6", "space_group": "P-31c", "property": "relaxed structure and formation energy", "method": {"name": "r²SCAN", "program": "our DFT code", "known_error": "On oxides and halides in our tests, it missed measured formation enthalpies by 0.07 eV per atom and volumes by 1% on average. Its competing phases and elements may have used any of our builds. Put on one zero, their energies agreed within 0.13 meV per atom in nine of ten, but about one magnetic run in fifty ended in another state."}, "notes": ["A learned potential took the relaxation's first steps, and DFT finished it. No distortion of lower symmetry was looked for, except any that an order of spins or orbitals brings, so the crystal may be unstable against one.", "The values with spin–orbit coupling rest on a further run, with no atom moved and the spins started along c. All the others leave it out. In our tests on six compounds, our DFT code and VASP differed by 0.01 eV per atom on average in the coupling's effect on the formation energy.", "The hull is built from a list of measured and predicted phases of these elements, in the same method. Most of those were relaxed by a learned potential and then loosely by DFT, which in a few left the potential's cell as it was.", "In our tests the cohesive energies of 22 transition metals missed by 0.4 eV per atom on average, and a compound carries its elements' errors in proportion.", "Without spin–orbit coupling, which lowers free atoms of Tl, Pb, Bi and Po, the cohesive energy is too high.", "The density takes Tc's mass number as 98.", "The formation energy is relative to bcc Li, hcp Tl, hcp Tc and F₂ molecules.", "Our list of phases has no other structure of this formula, so none was compared.", "Technetium has no stable isotope, so this crystal is radioactive.", "r²SCAN can choose the wrong magnetic order, or give one to a crystal that really has none."], "caution": "Some of these results are doubtful; see the notes after them.", "values": {"formation_energy_eV_per_atom": -2.56, "energy_above_hull_meV_per_atom": 27, "cohesive_energy_eV_per_atom": 4.25, "band_gap_eV": 2.79, "gap_is_direct": true, "least_direct_gap_eV": 2.79, "density_g_per_cm3": 4.77, "volume_Å3_per_atom": 16.38, "magnetic_order": "antiferromagnetic", "kind_of_order_is_decided_in_this_method": false, "net_moment_μB_per_formula_unit": 0.0, "formation_energy_with_spin_orbit_eV_per_atom": -2.537, "band_gap_with_spin_orbit_eV": 2.7, "dimensions_of_bonding": 3, "is_polar": false, "nearest_neighbours_Å": {"Tc–F": 1.94, "Li–F": 2.04, "Tl–F": 2.77}, "neighbours": {"Li": "6 F at 2.04 Å [LiF₆ octahedron, angles 78 to 94°]", "Tl": "6 F at 2.77 Å", "Tc": "6 F at 1.94 Å [TcF₆ octahedron, angles 83 to 94°]", "F": "1 Tc at 1.94 Å, 1 Li at 2.04 Å and 1 Tl at 2.77 Å"}, "shortest_distances_of_other_pairs_Å": {"Li–Tc": 3.04}, "lowest_mixture_of_other_formulas": [{"formula": "Li2TcF6", "space_group": "P4_2/mnm", "share_of_atoms": 0.5, "formation_energy_eV_per_atom": -2.84, "structure_is_by_analogy": true}, {"formula": "Tl2TcF6", "space_group": "P-3m1", "share_of_atoms": 0.5, "formation_energy_eV_per_atom": -2.334, "structure_is_from": "OQMD"}], "energy_above_that_mixture_meV_per_atom": 27}, "structure": {"cell": {"a": 5.264, "c": 12.287}, "sites": [["Li", "2c", "1/3", "2/3", 0.25], ["Tl", "2b", 0, 0, 0], ["Tc", "2d", "2/3", "1/3", 0.25], ["F", "12i", 0.014, 0.3747, 0.6616]], "relaxed_in": "r²SCAN", "before_relaxation": {"source": "a calculated one from the Alexandria database", "space_group": "P-31c", "cell": {"a": 5.411, "c": 12.215}, "sites": [["Li", "2c", "1/3", "2/3", 0.25], ["Tl", "2b", 0, 0, 0], ["Tc", "2d", "2/3", "1/3", 0.25], ["F", "12i", 0.0173, 0.3801, 0.6597]]}}, "notes_on_the_results": {"notes": ["The lowest orders that were compared lie within 1 meV per magnetic atom of each other, so in this method the crystal would order only below about 10 K, if at all, unless other pairs of spins couple more strongly.", "Through its 6 F, Li shares edges with 3 Tc, and corners with 6 Tl. Through its 6 F, Tl shares corners with 6 Li and 6 Tc. Through its 6 F, Tc shares edges with 3 Li, and corners with 6 Tl.", "The magnetic order is undecided, since the lowest states are too close to rank with confidence.", "The gap depends on the order: in r²SCAN and on the same k-points, another state, with a net moment of 3.0 μB per formula unit, has a gap that is 0.16 eV narrower.", "The band gap is direct, at a point near k = (0.66, −0.33, 0.09). The conduction bands are as low at M, to within 0.01 eV. Here k is in the reciprocal axes of the conventional cell.", "Without a U, the gap in r²SCAN of a compound with moments on an open d shell can be several times too narrow."]}, "run_times": {"relaxation_and_ground_state": ["The learned potential PET-MAD, first guess at the structure, which DFT may not use (18 atoms): 29 s on 4 vCPUs (AMD EPYC).", "Our DFT code, r²SCAN single point, 6 runs (18 atoms): from 15 s (48 k-points, light settings) to 27 s (48 k-points, spin-polarised, light settings) on 4 vCPUs (Intel Xeon), summing to 2.2 min.", "Our DFT code, r²SCAN single point, 4 runs (36 atoms, spin-polarised, light settings): from 4 s (25 k-points) to 9 s (36 k-points) on 16 vCPUs (AMD EPYC), summing to 28 s.", "Our DFT code, r²SCAN relaxation, 3 runs (18 atoms, spin-polarised): from 5 s (48 k-points, 6 steps) to 15 s (147 k-points, 2 steps) on 16 vCPUs, summing to 27 s.", "Our DFT code, r²SCAN single point with band energies, 2 runs (18 atoms, 147 k-points, spin-polarised): 20 s (bands at 37 k-points) and 34 s (bands at 34 k-points) on 16 vCPUs.", "Our DFT code, r²SCAN single point with band energies (18 atoms, 32 k-points, bands at 9 k-points, spin-polarised): 29 s on 4 vCPUs (Intel Xeon).", "Our DFT code, r²SCAN+SOC single point with band energies (18 atoms, 32 k-points, bands at 9 k-points): 25 s on 16 vCPUs (Intel Xeon).", "Together these used 48 vCPU-minutes."]}}